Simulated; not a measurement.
{"material": "amorphous Si₈₃Zr₁₂La₅ oxide", "nominal_atomic_percent": {"La": 1.68, "O": 66.39, "Si": 27.9, "Zr": 4.03}, "how_its_cells_were_made": "The learned potential PET-MAD-S 1.6 cooled 6 melts of about 101 atoms (starting temperature 4100 to 4400 K) at 90 to 98 K/ps, with its pressure corrected to DFT's, to 45% of their starting temperature, and then to 300 K in a few ps. VASP, in r²SCAN+rVV10 without spin, then relaxed each glass's atoms and volume at 0 K. Springs kept the hot anions from pairing. So fast a quench leaves more disorder than a real glass has, and the composition may really crystallise or unmix.", "cells": 6, "density": {"method": "The volume that VASP's r²SCAN+rVV10 gave after the learned potential's quench.", "known_error": "It was 4% from the measured density (root mean square) in 45 oxide glasses and dense films.", "g_per_cm3": 2.77}, "thermal_conductivity": {"method": "Calculated by the harmonic theory of Allen and Feldman, in r²SCAN+rVV10 without spin, by our plane-wave PAW DFT code. That relaxed each cell's atoms again at its volume, to 0.003 eV/Å, and found its force constants by perturbation theory, at 500 eV and Γ. They were interpolated to 4×4×4 wavevectors, with the long-ranged forces of the Born charges. A mode's diffusivity sums its couplings to the others by the heat flux, and we gave that sum's delta function a Gaussian's standard deviation of 1.4 meV, which is four spacings of the lower half of the modes. The modes have Bose–Einstein statistics, and the structure is frozen at every temperature. Anharmonicity, the long free paths of sound waves, any electrons' heat and a film's interfaces are left out.", "known_error": "It usually reads low, and it failed its check on films. For about 55 bulk oxide glasses at room temperature, it gave a median 0.8 of the measured value, and 0.65 to 1.1 for eight in ten. About a quarter of those were measured as diffusivities, which we multiplied by our own heat capacities. For 19 oxide and nitride films the median was 0.8 too, but that range was 0.5 to 1.6, and it predicted the changes between one laboratory's films no better than assuming none. In–Zn and In–Ga–Zn oxides read 0.45 to 0.75, and no oxide of Hf or Zr could be checked. Other temperatures are nearly unchecked, and the cold values can be much lower still, as Si₃N₄'s was at 100 K.", "numerical_tests": "In tests on three to fourteen oxide cells each, other k-points, a higher cutoff or HSE06 moved the value at 300 K by under 2%. Twice the atoms moved Al₂O₃'s by 2%, and SiO₂'s by −1 ± 8%. VASP's force constants, with our own sum, agreed within 3% in two cells.", "cautions": ["Some of these results are doubtful; see the notes after them."], "at_300_k_w_per_m_k": 0.79, "its_standard_error_over_the_cells": 0.03, "by_cell_at_300_k_w_per_m_k": {"1": 0.758, "2": 0.782, "3": 0.689, "4": 0.772, "5": 0.909, "6": 0.83}, "thermal_diffusivity_at_300_k_mm2_per_s": 0.453, "by_temperature_w_per_m_k": {"100 K": 0.424, "150 K": 0.567, "200 K": 0.665, "250 K": 0.736, "300 K": 0.79, "400 K": 0.867, "500 K": 0.916, "600 K": 0.948}, "notes_on_the_results": {"cautions": ["In cells 1 and 4, some interpolated modes away from Γ are imaginary, and are left out."]}}, "minimum_thermal_conductivity": {"method": "Cahill and Pohl's formula, for comparison, with the speeds of sound from Voigt's averages of VASP's r²SCAN+rVV10 elastic constants. For those a learned potential proposed how the ions follow a strain.", "known_error": "For about 75 oxides and nitrides, the value at 300 K was a median 1.0 times the measured one, and 0.7 to 1.6 for eight in ten. Such cells' Young's moduli average about a fifth under the measured ones, so the speeds are probably a tenth low.", "longitudinal_and_transverse_speeds_km_per_s": [5.19, 3.05], "at_300_k_w_per_m_k": 0.94, "at_high_temperature_w_per_m_k": 1.0}, "thermodynamics": {"method": "Our harmonic sums over the same r²SCAN+rVV10 modes of our DFT code, at constant volume.", "known_error": "They weren't checked against measurements. They leave out anharmonicity, expansion, the glass transition and the configurational entropy.", "heat_capacity_j_per_g_k": {"100 K": 0.238, "150 K": 0.364, "200 K": 0.469, "250 K": 0.557, "300 K": 0.63, "400 K": 0.74, "500 K": 0.814, "600 K": 0.864}, "vibrational_entropy_at_300_k_j_per_k_and_mole_of_atoms": 15.4, "zero_point_energy_mev_per_atom": 97.9}, "vibrations": {"method": "Our sums over the same harmonic r²SCAN+rVV10 modes and Allen–Feldman diffusivities of our DFT code, with the cells pooled. A participation ratio is 1 where all atoms share a mode's energy equally.", "known_error": "They weren't checked against measurements. In four cells of various glasses, VASP's wavenumbers agreed within about 5 cm⁻¹ (root mean square). So small a cell describes the lowest band poorly, and overstates a localised mode's participation ratio.", "columns": ["per cent of the modes", "their mean diffusivity in mm²/s", "per cent of the conductivity at 300 K", "their mean participation ratio at Γ", "per cent of the infrared intensity at Γ, by the Born charges of every cell"], "by_wavenumber_per_cm": {"0 to 100": [7.3, 0.853, 22.1, 0.34, 0.3], "100 to 200": [12.6, 0.685, 29.4, 0.44, 1.1], "200 to 300": [12.7, 0.46, 18.5, 0.44, 2.1], "300 to 400": [12.6, 0.339, 12.2, 0.46, 5.1], "400 to 500": [11.4, 0.285, 8.1, 0.42, 10.3], "500 to 600": [6.4, 0.206, 2.7, 0.31, 3.7], "600 to 700": [5.0, 0.223, 1.9, 0.3, 3.2], "700 to 800": [6.1, 0.252, 2.0, 0.27, 5.0], "800 to 900": [5.4, 0.118, 0.7, 0.17, 8.4], "900 to 1000": [5.8, 0.125, 0.6, 0.14, 22.4], "1000 to 1100": [8.1, 0.225, 1.1, 0.22, 27.9], "1100 to 1200": [5.5, 0.288, 0.7, 0.17, 9.0], "1200 to 1300": [1.3, 0.15, 0.1, 0.07, 1.7]}}, "dielectric_response": {"method": "Perturbation theory in r²SCAN+rVV10 by our DFT code, on a shifted 2×2×2 mesh, with the ions' part from the harmonic modes at Γ. One soft mode can dominate that part in a cell, so these are medians over every cell.", "known_error": "These weren't themselves checked against measurements. In 356 oxide cells both constants were a median 2% above those of a method in VASP, whose static constant erred by about 25% against measured oxides. That one was 1.6 to 1.8 times too high for five of nine films with much La or Zr, and only 0.4 to 0.6 of the four highest measured constants, those of Nb₂O₅, SrTa₂O₆, LaLuO₃ and a bismuth borate.", "electronic_dielectric_constant": 2.47, "static_dielectric_constant": 6.27, "mean_born_charges_e": {"La": 3.86, "O": -1.75, "Si": 3.31, "Zr": 4.29}}, "run_times": ["r²SCAN+rVV10 relaxation, perturbation theory with a field and Allen–Feldman sums in our DFT code, 6 runs (101 to 102 atoms): 419 to 547 s each on 16 vCPUs (AMD EPYC)."]}